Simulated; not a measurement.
{"formula": "La3Y2Co2", "space_group": "C2/m", "property": "magnetic moments under pressure", "method": {"name": "r²SCAN, from cells of slightly less and more volume with the shape and atoms relaxed, at 0 K", "program": "dft", "known_error": "In our tests of r²SCAN on three strongly magnetic metals, the net moment's fall with pressure was within 12% of the measured one in two of them, but three times too small in YFe₂, and in 29 crystals whose d ln m/d ln V was 1 or more, another meta-GGA found no magnetic order in half, and typically differed by a factor of two in the rest."}, "notes": ["The remaining notes are on the crystal's structure and ground state.", "r²SCAN puts the magnetic metals Cr, Fe and Co too low in energy beside many of their compounds, so one that has been made can seem unstable, most of all where that element is among its competing phases."], "caution": "The crystal's structure or ground state is in some doubt; see the notes after the results.", "structure": {"cell": {"a": 12.532, "b": 3.76, "c": 9.398, "beta": 117.16}, "sites": [["La", "2a", 0, 0, 0], ["La", "4i", 0.1125, 0, 0.4317], ["Y", "4i", 0.3258, 0, 0.1829], ["Co", "4i", 0.3169, 0, 0.7528]], "relaxed_in": "r²SCAN", "starting_structure": "a calculated one from the Alexandria database"}, "values": {"log_moment_slope_with_log_volume": 1.68, "hydrostatic_bulk_modulus_GPa": 36.2}, "ground_state": {"method": "r²SCAN", "program": "dft", "energy_above_hull_meV_per_atom": 83, "magnetic_order": "antiferromagnetic"}, "notes_on_the_results": {"notes": ["With 2% less and more volume (steps of 0.02 in ln V), and the shape and atoms relaxed, in the same magnetic order, the pressure changes by +0.75 and −0.70 GPa, which is a bulk modulus of 36.2 GPa. Each 1% of volume changes a by 0.40%, b by 0.21% and c by 0.37%, and the angles too.", "The integral of the spin density's size, which is 0.69 μB per atom, changes by −3.53% when squeezed and by +3.20% when stretched, so d ln m/d ln V is 1.68.", "The remaining notes are on the crystal's structure and ground state.", "Only some starts reach its moments, and DFT often gives such a metal moments that the real one lacks, so this one's may not be real."]}, "run_times": {"this_property": ["r²SCAN relaxation in a fixed cell, 9 runs (7 atoms, 480 k-points, spin-polarised): from 2.8 min (2 steps) to 7.0 min (4 steps) on 16 vCPUs (Intel Xeon), summing to 41 min."]}}